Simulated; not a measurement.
{"formula": "C6H4Cl3N", "space_group": "P2_1", "property": "electric field gradients and quadrupole couplings", "method": {"name": "r²SCAN+rVV10", "program": "dft", "known_error": "In our tests on 74 crystals, 83 quadrupole couplings of various elements lay typically 10% from the measured ones, and within 25% four times in five, though small ones can be far off."}, "notes": ["The gradients are for atoms at rest. Vzz is the tensor's principal value of largest size. A coupling is the size of eQVzz/h, for the isotope's tabulated quadrupole moment Q (Stone, IAEA, INDC(NDS)-0833, 2021). A site's number counts its element's sites in the structure's order.", "Our tests had no ²H, and no ¹⁴N in a molecule. Where water or a CH₃, NH₃ or NH₄ group turns, a measured coupling is an average, and can be far smaller.", "The remaining notes are on the crystal's structure and ground state.", "In a crystal of molecules, the gap in r²SCAN+rVV10 was typically 35 to 45% narrower than by G₀W₀ in our tests."], "caution": "Some of these results are doubtful; see the notes after them.", "values": {"sites": {"C1": {"Vzz_1e21_V_per_m2": 3.06, "asymmetry": 0.91}, "C2": {"Vzz_1e21_V_per_m2": 2.09, "asymmetry": 0.29}, "C3": {"Vzz_1e21_V_per_m2": 2.06, "asymmetry": 0.26}, "C4": {"Vzz_1e21_V_per_m2": 3.04, "asymmetry": 0.96}, "C5": {"Vzz_1e21_V_per_m2": 2.11, "asymmetry": 0.28}, "C6": {"Vzz_1e21_V_per_m2": 3.14, "asymmetry": 0.7}, "C7": {"Vzz_1e21_V_per_m2": 3.49, "asymmetry": 0.54}, "C8": {"Vzz_1e21_V_per_m2": 1.94, "asymmetry": 0.26}, "C9": {"Vzz_1e21_V_per_m2": 3.37, "asymmetry": 0.58}, "C10": {"Vzz_1e21_V_per_m2": -1.74, "asymmetry": 0.82}, "C11": {"Vzz_1e21_V_per_m2": -1.76, "asymmetry": 0.72}, "C12": {"Vzz_1e21_V_per_m2": 3.42, "asymmetry": 0.59}, "H1": {"Vzz_1e21_V_per_m2": 2.86, "asymmetry": 0.08, "isotope": "2H", "quadrupole_coupling_size_MHz": 0.198, "highest_NQR_line_MHz": 0.152}, "H2": {"Vzz_1e21_V_per_m2": 2.87, "asymmetry": 0.08, "isotope": "2H", "quadrupole_coupling_size_MHz": 0.198, "highest_NQR_line_MHz": 0.152}, "H3": {"Vzz_1e21_V_per_m2": 2.86, "asymmetry": 0.08, "isotope": "2H", "quadrupole_coupling_size_MHz": 0.198, "highest_NQR_line_MHz": 0.152}, "H4": {"Vzz_1e21_V_per_m2": 2.87, "asymmetry": 0.08, "isotope": "2H", "quadrupole_coupling_size_MHz": 0.198, "highest_NQR_line_MHz": 0.153}, "H5": {"Vzz_1e21_V_per_m2": 3.67, "asymmetry": 0.16, "isotope": "2H", "quadrupole_coupling_size_MHz": 0.254, "highest_NQR_line_MHz": 0.201}, "H6": {"Vzz_1e21_V_per_m2": 3.66, "asymmetry": 0.17, "isotope": "2H", "quadrupole_coupling_size_MHz": 0.253, "highest_NQR_line_MHz": 0.2}, "H7": {"Vzz_1e21_V_per_m2": 3.43, "asymmetry": 0.17, "isotope": "2H", "quadrupole_coupling_size_MHz": 0.237, "highest_NQR_line_MHz": 0.188}, "H8": {"Vzz_1e21_V_per_m2": 3.61, "asymmetry": 0.17, "isotope": "2H", "quadrupole_coupling_size_MHz": 0.25, "highest_NQR_line_MHz": 0.198}, "N1": {"Vzz_1e21_V_per_m2": -8.46, "asymmetry": 0.32, "isotope": "14N", "quadrupole_coupling_size_MHz": 4.18, "highest_NQR_line_MHz": 3.47}, "N2": {"Vzz_1e21_V_per_m2": -8.69, "asymmetry": 0.29, "isotope": "14N", "quadrupole_coupling_size_MHz": 4.3, "highest_NQR_line_MHz": 3.53}, "Cl1": {"Vzz_1e21_V_per_m2": 35.8, "asymmetry": 0.1, "Vzz_axis": "towards a neighbouring C", "isotope": "35Cl", "quadrupole_coupling_size_MHz": 70.7, "highest_NQR_line_MHz": 35.4}, "Cl2": {"Vzz_1e21_V_per_m2": 35.7, "asymmetry": 0.09, "Vzz_axis": "towards a neighbouring C", "isotope": "35Cl", "quadrupole_coupling_size_MHz": 70.6, "highest_NQR_line_MHz": 35.4}, "Cl3": {"Vzz_1e21_V_per_m2": 35.4, "asymmetry": 0.11, "Vzz_axis": "towards a neighbouring C", "isotope": "35Cl", "quadrupole_coupling_size_MHz": 69.9, "highest_NQR_line_MHz": 35.0}, "Cl4": {"Vzz_1e21_V_per_m2": 35.0, "asymmetry": 0.1, "Vzz_axis": "towards a neighbouring C", "isotope": "35Cl", "quadrupole_coupling_size_MHz": 69.0, "highest_NQR_line_MHz": 34.6}, "Cl5": {"Vzz_1e21_V_per_m2": 34.7, "asymmetry": 0.1, "Vzz_axis": "towards a neighbouring C", "isotope": "35Cl", "quadrupole_coupling_size_MHz": 68.5, "highest_NQR_line_MHz": 34.3}, "Cl6": {"Vzz_1e21_V_per_m2": 34.7, "asymmetry": 0.09, "Vzz_axis": "towards a neighbouring C", "isotope": "35Cl", "quadrupole_coupling_size_MHz": 68.6, "highest_NQR_line_MHz": 34.3}}}, "structure": {"cell": {"a": 13.029, "b": 3.741, "c": 15.671, "beta": 111.34}, "sites": [["C", "2a", 0.1096, 0, 0.4194], ["C", "2a", 0.1352, 0.9508, 0.5126], ["C", "2a", 0.1467, 0.7455, 0.0163], ["C", "2a", 0.1782, 0.8035, 0.1098], ["C", "2a", 0.1839, 0.1589, 0.3864], ["C", "2a", 0.2187, 0.8398, 0.9733], ["C", "2a", 0.2367, 0.0675, 0.5726], ["C", "2a", 0.2799, 0.9517, 0.16], ["C", "2a", 0.2848, 0.2693, 0.4484], ["C", "2a", 0.3151, 0.234, 0.5437], ["C", "2a", 0.3221, 0.996, 0.02], ["C", "2a", 0.3495, 0.0442, 0.1145], ["H", "2a", 0.0681, 0.6254, 0.977], ["H", "2a", 0.0785, 0.8214, 0.5387], ["H", "2a", 0.1638, 0.1961, 0.3137], ["H", "2a", 0.3052, 0.9947, 0.2331], ["H", "2a", 0.3568, 0.1205, 0.9083], ["H", "2a", 0.4206, 0.3807, 0.6694], ["H", "2a", 0.452, 0.2662, 0.0073], ["H", "2a", 0.4557, 0.5267, 0.5815], ["N", "2a", 0.3938, 0.0793, 0.9764], ["N", "2a", 0.4159, 0.3395, 0.6044], ["Cl", "2a", 0.0166, 0.3547, 0.6571], ["Cl", "2a", 0.0888, 0.6853, 0.1644], ["Cl", "2a", 0.1802, 0.7574, 0.8572], ["Cl", "2a", 0.2693, 0.0006, 0.6891], ["Cl", "2a", 0.3798, 0.4576, 0.4075], ["Cl", "2a", 0.4778, 0.2242, 0.1772]], "relaxed_in": "r²SCAN+rVV10", "starting_structure": "a measured one from the Crystallography Open Database"}, "ground_state": {"method": "r²SCAN+rVV10", "program": "dft", "energy_above_hull_meV_per_atom": 221, "magnetic_order": "none"}, "notes_on_the_results": {"notes": ["By Löwdin's projections, Cl1's p orbital along the axis of Vzz holds 1.27 electrons, and the two across it 1.94 each on average; Cl2's p orbital along the axis of Vzz holds 1.26 electrons, and the two across it 1.94 each on average; Cl3's p orbital along the axis of Vzz holds 1.26 electrons, and the two across it 1.93 each on average. These counts move charge from anions to cations, so they compare only between sites with like neighbours, and to about 0.03 electron. In our tests such counts followed large changes of a gradient, but not always those of about 10%.", "Where the asymmetry is near 1, Vzz's sign and axis say little."]}, "run_times": {"this_property": ["r²SCAN+rVV10 single point with electric field gradients (56 atoms, 60 k-points): 43 s on 16 vCPUs (Intel Xeon).", "r²SCAN+rVV10 single point (56 atoms, 60 k-points): 68 s on 16 vCPUs (Intel Xeon).", "Together these used 30 vCPU-minutes."]}}